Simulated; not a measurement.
{"formula": "La2Zn4Ga3Al", "space_group": "P-4m2", "property": "optical response and colour of a metal", "method": {"name": "r²SCAN", "program": "dft", "known_error": "In our tests on 21 metals, its reflectance near 633 nm missed the measured one by 4 percentage points in the median, but by 19 to 28 in copper, TiN and AuAl₂, and in an earlier test by 38 in VN."}, "notes": ["The spectrum is that of independent particles, without local fields or spin–orbit coupling. The free electrons' damping isn't calculated, but taken as 0.1 eV. The transitions between bands are smeared by 0.1 eV, and their lifetimes, which would smooth peaks and dips, are left out.", "A reflectance is a flat surface's at normal incidence, and the colour is that of its mirror reflection in daylight. They and ε are means over polarisations. The film is free-standing and has that mean ε, and the sunlight is AM1.5G. The sphere is far smaller than the wavelength, and a value for a range is a mean over photon energy.", "r²SCAN misplaces the f levels of La, so the transitions from or to them are unreliable.", "The lowest plasmon is taken as the first energy at which ε₁ rises through zero with an ε₂ under 2, or under 5 if that zero is sharp. The strongest peak of energy loss can lie far higher. Over 8 eV ε₁ often grazes zero, so the plasmon can be many eV wide, and another zero could have counted. Its energy hasn't been tested against measurement."], "values": {"unscreened_plasma_energy_of_free_electrons_eV": 4.76, "least_unscreened_plasma_energy_over_polarisations_eV": 4.02, "polarisation_of_plasmon_and_onset": "across c", "lowest_plasmon_eV": 13.43, "interband_onset_eV": null, "reflectance_percent": {"450 nm": 55, "550 nm": 57, "633 nm": 56, "650 nm": 56}, "permittivity_at_633_nm": {"ε1": 2.3, "ε2": 25}, "interband_ε2": {"0.5 eV": 33, "0.75 eV": 29, "1 eV": 30, "1.25 eV": 27, "1.5 eV": 24, "2 eV": 25, "3 eV": 18, "5 eV": 8.8}, "colour_CIELAB": {"L*": 80, "a*": 0, "b*": 1, "C*": 1}, "sunlight_absorbed_by_an_opaque_piece_percent": 41, "daylight_through_a_10_nm_film_percent": 19, "width_of_hyperbolic_range_eV": 0.0, "absorption_of_a_small_sphere_in_water_um2_per_um3": {"400 to 700 nm": 12, "700 to 1350 nm": 5.3}, "mean_interband_ε2_from_800_to_2500_nm": 28}, "structure": {"cell": {"a": 4.273, "c": 10.69}, "sites": [["La", "2g", 0, 0.5, 0.2459], ["Zn", "1a", 0, 0, 0], ["Zn", "1b", 0.5, 0.5, 0], ["Zn", "2g", 0, 0.5, 0.6361], ["Ga", "1c", 0.5, 0.5, 0.5], ["Ga", "2g", 0, 0.5, 0.8685], ["Al", "1d", 0, 0, 0.5]], "relaxed_in": "r²SCAN", "starting_structure": "a calculated one from the Alexandria database"}, "ground_state": {"method": "r²SCAN", "program": "dft", "energy_above_hull_meV_per_atom": 9, "magnetic_order": "none"}, "notes_on_the_results": {"notes": ["The free electrons' plasma energy is 4.76 eV (5.1 across c and 4.0 along c). The plasmon is given for light polarised across c, where the crystal conducts best. That polarisation's ε₁ first rises through zero at 1.32 eV, but with an ε₂ of 26 that is too damped to count as a plasmon. The lowest zero that is sharp, or has little loss, is the plasmon at 13.43 eV.", "For light polarised across c, the ε₂ of the transitions between bands is already over 1 at 0.3 eV, the lowest energy that is looked at, so no onset is given. A clear window, in which it stays under 1 just above the plasmon, is looked for only where the plasmon lies under 5 eV.", "At 633 nm, by axis, ε is 4.1 + 28i across c and −1.3 + 20i along c. Depending on the polarisation, it reflects 57% across c and 55% along c, a contrast of 2 points.", "The absorption of a small sphere of it in water has no strong, clear peak between 0.5 and 5 eV, but rises to 57 μm² per μm³ by 5 eV. The sphere's plasmon needs ε₁ near −3.5 and a small ε₂.", "From 1.32 eV to 2.11 eV, ε₁ is negative for one polarisation and positive for another, and that is the widest of several such stretches. But to count as hyperbolic it has to be larger in size than ε₂ in both, and no such range is 0.05 eV wide. Within that stretch it comes nearest at 1.64 eV, where ε is 5.6 + 22i across c and −2.1 + 24i along c."]}, "run_times": {"this_property": ["r²SCAN single point with independent-particle optics (10 atoms, 294 k-points, 81 empty bands, k·p interpolation between the k-points): 38 min on 4 vCPUs (AMD EPYC)."]}}